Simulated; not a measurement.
{"formula": "Sc5Ru4Cd", "space_group": "P4/mmm", "property": "relaxed structure and formation energy", "method": {"name": "r²SCAN", "program": "dft", "known_error": "On alloys and other crystals with few anions or none in our tests, it missed measured formation enthalpies by 0.05 eV per atom and volumes by 1.5% on average. Its competing phases and elements may have used any of our builds. Put on one zero, their energies agreed within 0.13 meV per atom in nine of ten, but about one magnetic run in fifty ended in another state."}, "notes": ["A learned potential took the relaxation's first steps, and DFT finished it. No distortion of lower symmetry was looked for, except any that an order of spins or orbitals brings, so the crystal may be unstable against one.", "The hull is built from a list of measured and predicted phases of these elements, in the same method. Most of those were relaxed by a learned potential and then loosely by DFT, which in a few left the potential's cell as it was.", "In our tests the cohesive energies of 22 transition metals missed by 0.4 eV per atom on average, and a compound carries its elements' errors in proportion.", "The states at the Fermi level are averaged over about 0.1 eV.", "A label such as Sc1 counts that element's sites, in the structure's order.", "The formation energy is relative to hcp Sc (ferromagnetic in r²SCAN, unlike the real metal; the moments lower that metal by about 40 meV per Sc atom), hcp Ru and hcp Cd.", "Our list of phases has no other structure of this formula, so none was compared."], "values": {"formation_energy_eV_per_atom": -0.567, "energy_above_hull_meV_per_atom": 0, "cohesive_energy_eV_per_atom": 5.21, "band_gap_eV": 0.0, "states_at_fermi_level_per_eV_per_atom": 0.57, "unenhanced_sommerfeld_coefficient_mJ_per_K2_per_mol_of_atoms": 1.33, "density_g_per_cm3": 7.06, "volume_Å3_per_atom": 17.44, "magnetic_order": "none", "dimensions_of_bonding": 3, "is_polar": false, "nearest_neighbours_Å": {"Sc–Ru": 2.69, "Sc–Cd": 3.12}, "neighbours": {"Sc1": "8 Ru at 2.79 Å and 6 Sc (2 at 3.15 and 4 at 3.22 Å)", "Sc2": "8 Ru (4 at 2.75 and 4 at 2.83 Å) and 6 Sc (1 at 3.11, 1 at 3.15 and 4 at 3.22 Å)", "Sc3": "4 Ru at 2.69 Å, 5 Sc (1 at 3.11 and 4 at 3.22 Å) and 4 Cd at 3.12 Å", "Ru1": "8 Sc (4 at 2.75 and 4 at 2.79 Å) and 6 Ru (1 at 3.21 and 5 at 3.22 Å)", "Ru2": "8 Sc (4 at 2.69 and 4 at 2.83 Å) and 5 Ru at 3.22 Å", "Cd": "8 Sc at 3.12 Å and 4 Cd at 3.22 Å"}, "shortest_distances_of_other_pairs_Å": {"Ru–Cd": 3.57}, "lowest_mixture_of_other_formulas": [{"formula": "Sc6Ru5Cd", "space_group": "Immm", "share_of_atoms": 0.8, "formation_energy_eV_per_atom": -0.564, "structure_is_by_analogy": true}, {"formula": "Sc3Ru2Cd", "space_group": "P4/mmm", "share_of_atoms": 0.2, "formation_energy_eV_per_atom": -0.566, "structure_is_from": "OQMD"}], "energy_above_that_mixture_meV_per_atom": -2}, "structure": {"cell": {"a": 3.224, "c": 16.777}, "sites": [["Sc", "1a", 0, 0, 0], ["Sc", "2g", 0, 0, 0.1878], ["Sc", "2g", 0, 0, 0.373], ["Ru", "2h", 0.5, 0.5, 0.0956], ["Ru", "2h", 0.5, 0.5, 0.2873], ["Cd", "1d", 0.5, 0.5, 0.5]], "relaxed_in": "r²SCAN", "before_relaxation": {"source": "a calculated one from the Open Quantum Materials Database", "space_group": "P4/mmm", "cell": {"a": 3.239, "c": 16.863}, "sites": [["Sc", "1a", 0, 0, 0], ["Sc", "2g", 0, 0, 0.1875], ["Sc", "2g", 0, 0, 0.3725], ["Ru", "2h", 0.5, 0.5, 0.0954], ["Ru", "2h", 0.5, 0.5, 0.2875], ["Cd", "1d", 0.5, 0.5, 0.5]]}}, "notes_on_the_results": {"notes": ["The relaxed crystal is itself among the listed phases, one from OQMD.", "No lower state came from starting with parallel or opposed spins."]}, "run_times": {"relaxation_and_ground_state": ["The learned potential PET-MAD, first guess at the structure, which DFT may not use (10 atoms): 7 s on 4 vCPUs (AMD EPYC).", "r²SCAN single point, 10 runs (10 atoms): from 12 s (256 k-points, light settings) to 36 s (256 k-points, spin-polarised, light settings) on 4 vCPUs (Intel Xeon), summing to 3.8 min.", "r²SCAN single point, 2 runs (20 atoms, 128 k-points, spin-polarised, light settings): 17 to 31 s each on 16 vCPUs (Intel Xeon).", "r²SCAN relaxation (10 atoms, 256 k-points, 6 steps): 10 s on 16 vCPUs (Intel Xeon).", "r²SCAN single point with band energies (10 atoms, 288 k-points, bands at 145 k-points): 10 s on 16 vCPUs (Intel Xeon).", "Together these used 34 vCPU-minutes."]}}